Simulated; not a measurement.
{"formula": "MgCdS2", "space_group": "P-4m2", "property": "elastic stiffness", "method": {"name": "r²SCAN, from the stresses under strains of about 1% with the atoms relaxed, at 0 K", "program": "dft", "known_error": "In our tests of r²SCAN on semiconductors and insulators without moments, the bulk modulus was typically 6% from the measured one (167 crystals), and the shear modulus 4%, mostly too high (57)."}, "notes": ["The constants are the independent ones, in Voigt's notation, with x along a and y in the plane of a and b.", "The first three moduli are a polycrystal's, as Hill's means of Reuss's and Voigt's bounds, and they give the sound speeds and the Debye temperature. The hydrostatic bulk modulus is a single crystal's, in the limit of zero pressure. The minimum conductivity is Cahill's estimate of what vibrations alone would carry in the same solid fully disordered, at high temperature, and isn't the crystal's.", "An elastically stable crystal can still have unstable vibrations.", "The remaining notes are on the crystal's structure and ground state.", "The gap in r²SCAN is typically 20 to 30% too narrow, by our tests."], "values": {"bulk_modulus_GPa": 60.0, "shear_modulus_GPa": 18.9, "young_modulus_GPa": 51.3, "poisson_ratio": 0.36, "elastically_stable": true, "elastic_constants_GPa": {"C11": 91.9, "C12": 35.6, "C13": 53.2, "C33": 72.1, "C44": 28.4, "C66": 10.9}, "density_g_per_cm3": 3.47, "hydrostatic_bulk_modulus_GPa": 60.0, "bulk_modulus_bounds_GPa": [60.0, 60.0], "shear_modulus_bounds_GPa": [16.6, 21.1], "universal_anisotropy_index": 1.4, "bulk_over_shear_modulus": 3.18, "young_moduli_along_x_y_z_GPa": [52.4, 52.4, 27.7], "linear_compressibilities_along_x_y_z_per_TPa": [5.35, 5.35, 5.97], "longitudinal_sound_speed_km_per_s": 4.95, "transverse_sound_speed_km_per_s": 2.33, "mean_sound_speed_km_per_s": 2.62, "debye_temperature_K": 271, "minimum_lattice_thermal_conductivity_W_per_m_K": 0.64}, "structure": {"cell": {"a": 4.084, "c": 11.513}, "sites": [["Mg", "2g", 0, 0.5, 0.1194], ["Cd", "2g", 0, 0.5, 0.6309], ["S", "1a", 0, 0, 0], ["S", "1d", 0, 0, 0.5], ["S", "2f", 0.5, 0.5, 0.2376]], "relaxed_in": "r²SCAN", "starting_structure": "a calculated one from the Alexandria database"}, "ground_state": {"method": "r²SCAN", "program": "dft", "energy_above_hull_meV_per_atom": 19, "magnetic_order": "none"}, "run_times": {"this_property": ["r²SCAN relaxation in a fixed cell for the elastic constants, 2 runs (8 atoms, 100 k-points, 4 steps): 15 s each on 16 vCPUs (AMD EPYC).", "r²SCAN relaxation in a fixed cell for the elastic constants, 3 runs (8 atoms, 100 k-points): from 14 s (2 steps) to 25 s (3 steps) on 4 vCPUs (AMD EPYC), summing to 64 s.", "Together these used 12 vCPU-minutes."]}}